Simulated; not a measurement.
{"formula": "MnPdRhSe4", "space_group": "Cm", "property": "magnetic moments under pressure", "method": {"name": "r²SCAN, from cells of slightly less and more volume with the shape and atoms relaxed, at 0 K", "program": "dft", "known_error": "In our tests of r²SCAN on three strongly magnetic metals, the net moment's fall with pressure was within 12% of the measured one in two of them, but three times too small in YFe₂, and in 29 crystals whose d ln m/d ln V was 1 or more, another meta-GGA found no magnetic order in half, and typically differed by a factor of two in the rest."}, "notes": ["The remaining notes are on the crystal's structure and ground state.", "A non-collinear magnetic order, of which none was calculated, may be lower.", "Without a U, r²SCAN can turn an insulating sulfide or selenide with moments into a metal, as r²SCAN did GaV₄S₈ in our tests, though most such metals had no gap in HSE06 either.", "r²SCAN can give a metal moments that are too large, or that the real one lacks, and can choose the wrong order."], "values": {"log_moment_slope_with_log_volume": 0.38, "hydrostatic_bulk_modulus_GPa": 63.8}, "structure": {"cell": {"a": 13.092, "b": 3.756, "c": 6.523, "beta": 119.51}, "sites": [["Mn", "2a", 0, 0, 0], ["Pd", "2a", 0.2541, 0, 0.2731], ["Rh", "2a", 0.7443, 0, 0.7373], ["Se", "2a", 0.13, 0, 0.4772], ["Se", "2a", 0.3634, 0, 0.0305], ["Se", "2a", 0.6291, 0, 0.9611], ["Se", "2a", 0.869, 0, 0.548]], "relaxed_in": "r²SCAN", "starting_structure": "a calculated one from the Open Quantum Materials Database"}, "ground_state": {"method": "r²SCAN", "program": "dft", "energy_above_hull_meV_per_atom": 85, "magnetic_order": "antiferromagnetic"}, "notes_on_the_results": {"notes": ["With 2% less and more volume (steps of 0.02 in ln V), and the shape and atoms relaxed, in the same magnetic order, the pressure changes by +1.35 and −1.21 GPa, which is a bulk modulus of 63.8 GPa. Each 1% of volume changes a by 0.54%, b by 0.14% and c by 0.24%, and the angles too.", "The integral of the spin density's size, which is 0.69 μB per atom, changes by −0.82% when squeezed and by +0.71% when stretched, so d ln m/d ln V is 0.38."]}, "run_times": {"this_property": ["r²SCAN relaxation in a fixed cell, 7 runs (14 atoms, 324 k-points, spin-polarised): from 59 s to 2.9 min (both of those: 4 steps) on 16 vCPUs, summing to 13 min."]}}